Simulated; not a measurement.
{"formula": "Cs2LiRuH6", "space_group": "P-3m1", "property": "effective masses", "method": {"name": "r²SCAN without spin–orbit coupling or phonons, as the bare bands' conductivity masses, averaged over each edge's carriers at 300 K", "program": "The DFT code and BoltzTraP2 26.3.1"}, "notes": ["A carrier's mass is the harmonic mean over directions.", "The distance to the next band is the least at one k-point, among the states within 0.1 eV of the edge.", "The masses are averaged over magnetic domains.", "A density-of-states mass is that of one band with both spins which would hold as many carriers.", "The moments are held in their order, which a real crystal may have lost at 300 K. Another order, even of nearly the same energy, can halve or double a heavy mass.", "The remaining notes are on the crystal's structure and ground state.", "r²SCAN can choose the wrong magnetic order, or give one to a crystal that really has none."], "caution": "Some of these results are doubtful; see the notes after them.", "structure": {"cell": {"a": 6.294, "c": 5.017}, "sites": [["Cs", "2d", "1/3", "2/3", 0.2378], ["Li", "1a", 0, 0, 0], ["Ru", "1b", 0, 0, 0.5], ["H", "6i", 0.1264, 0.8736, 0.7071]], "relaxed_in": "r²SCAN", "starting_structure": "a calculated one, made by putting other elements into a structure from the Materials Project or the Crystallography Open Database and relaxing it with the learned potential PET-OMat"}, "values": {"electron_mass_mₑ": 8.5, "electron_masses_by_direction_mₑ": {"in the ab plane": 7.5, "along c": 12}, "electron_density_of_states_mass_mₑ": 4.5, "effective_density_of_conduction_states_at_300_K_per_cm3": 2.4e+20, "conduction_bottom_at": "L", "distance_to_the_next_conduction_band_of_its_spin_eV": 2.12, "distance_to_the_conduction_bottom_of_the_other_spin_eV": 1.97, "hole_mass_mₑ": 16, "hole_masses_by_direction_mₑ": {"in the ab plane": 18, "along c": 13}, "hole_density_of_states_mass_mₑ": 8.5, "effective_density_of_valence_states_at_300_K_per_cm3": 6.2e+20, "valence_top_at": "Γ", "distance_to_the_next_valence_band_of_its_spin_eV": 0.19, "distance_to_the_valence_top_of_the_other_spin_eV": 0.43}, "ground_state": {"method": "r²SCAN", "program": "dft", "energy_above_hull_meV_per_atom": 52, "magnetic_order": "ferromagnetic", "kind_of_order_is_decided_in_this_method": false}, "notes_on_the_results": {"notes": ["The gap of these bands, 0.85 eV, is well under HSE06's, 2.40, so their edges may be other states than the real ones, or have other shapes.", "The remaining notes are on the crystal's structure and ground state.", "The magnetic order is undecided, since the lowest states are too close to rank with confidence.", "The gap depends on the order: in r²SCAN and on the same k-points, another state, with opposed spins and no net moment, has a gap that is 0.15 eV wider.", "A distortion to a lower symmetry strains the crystal by up to 0.8% and shifts atoms by up to 0.04 Å, which is averaged out in the structure that is given.", "Without a U, the gap in r²SCAN of a compound with moments on an open d shell can be several times too narrow.", "The ground state leaves out spin–orbit coupling, which is strong on Ru, and can change or remove the moments, and with them the order and any gap."], "on_the_method": {"known_error": "We have no test on magnets or on bands as narrow as its electrons' and holes', whose masses depend strongly on the functional, and whose real carriers often hop as small polarons."}}, "run_times": {"this_property": ["r²SCAN single point with band energies, 4 runs (10 atoms, 240 k-points, spin-polarised): from 15 s to 43 s (both of those: bands at 320 k-points) on 16 vCPUs (Intel Xeon), summing to 1.7 min.", "BoltzTraP2, band interpolation and Boltzmann transport (10 atoms, 4 bands, 344 irreducible k-points): 4 s on 4 vCPUs (AMD EPYC).", "Together these used 27 vCPU-minutes."]}}